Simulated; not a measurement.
{"material": "CuZn(110) on NiSi(011) (MnP structure)", "family": "metal films on silicides and a germanide", "design": {"metal": "CuZn(110)", "substrate": "NiSi(011)"}, "interface": "CuZn(110) on NiSi(011) (MnP structure)", "metal_structure": "caesium chloride", "model": "A clean film on a clean face, at 0 K. It is strained to a common cell with at least six of its atoms to a layer, and never to a smaller one or a multiple of that, even where the two lattices match, so it usually meets the face at many different sites. The work of adhesion is the work to part them, or twice the metal's surface energy if that is less. The contact angle follows from it by the Young–Dupré equation.", "method": "r²SCAN+rVV10 with PAW at 450 eV, in the DFT code. The learned potential PET-MAD searched for the face's reconstruction and the film's placing, and DFT relaxed the lowest that it found, with the ceramic's lower half held and the film's outer layers rigid. There is no dipole correction. Each material's crystal and surface energy, and an insulator's band edges, were calculated once beforehand, and aren't among this design's timed runs.", "check_against_measurements": {"summary": "No measurement of wetting was found for these crystals, so the values are unchecked. On insulating oxides and halides, the same method's changes were 0.73 J/m² off, against 0.84 for predicting none.", "properties": {}}, "warnings": ["The film is perfectly ordered, and none of its elements is let gather at a face. Its contact angle is only formal."], "caution": "Some of these results are doubtful; see the notes after them.", "work_of_adhesion_J_per_m2": 2.71, "work_to_part_J_per_m2": 2.71, "work_to_part_before_sides_relax_J_per_m2": 2.96, "work_to_part_by_PET_MAD_J_per_m2": 2.36, "given_back_as_sides_relax_J_per_m2": {"film": 0.2, "ceramic": 0.06}, "contact_angle_degrees": 47, "metal_surface_energy_J_per_m2": 1.61, "ceramic_surface_energy_mean_of_both_faces_J_per_m2": 1.97, "first_layer_above_highest_ceramic_atom_angstrom": 1.73, "first_layer_to_nearest_ceramic_atom": {"Cu–Si": {"least_angstrom": 2.24, "mean_angstrom": 2.29, "film_atoms": 8, "film_atoms_near_the_least": 8, "near_means_within_angstrom": 0.35}, "Cu–Ni": {"least_angstrom": 2.71, "mean_angstrom": 3.03, "film_atoms": 8, "film_atoms_near_the_least": 4, "near_means_within_angstrom": 0.35}, "Zn–Si": {"least_angstrom": 2.44, "mean_angstrom": 2.71, "film_atoms": 8, "film_atoms_near_the_least": 4, "near_means_within_angstrom": 0.35}, "Zn–Ni": {"least_angstrom": 2.55, "mean_angstrom": 2.65, "film_atoms": 8, "film_atoms_near_the_least": 8, "near_means_within_angstrom": 0.35}}, "in_the_top_angstrom_of_a_cell_of_the_bare_face": "2 Si and 4 Ni", "area_angstrom2": 99.2, "film_principal_strains": [0.0649, -0.0252], "angle_as_laid_between_film_shortest_in_plane_bond_and_face_shortest_repeat_degrees": 0.0, "k_mesh": [5, 2, 1], "crystals": ["NiSi is indexed in Pnma, with a = 5.106 Å, b = 3.337 Å, c = 5.549 Å, as DFT relaxed it. It started from the Crystallography Open Database's entry 2300558, which PET-MAD relaxed first.", "CuZn is indexed in Pm-3m, with a = 2.906 Å, as DFT relaxed it. It started from the Crystallography Open Database's entry 9008814, which PET-MAD relaxed first."], "structure_relaxed_by_PET_MAD": {"cell_angstrom": [[5.106, 0.0, 0.0], [0.0, 19.424, 0.0], [0.0, 0.0, 26.226]], "elements": ["Si", "Si", "Si", "Si", "Si", "Si", "Ni", "Ni", "Ni", "Ni", "Ni", "Ni", "Ni", "Ni", "Ni", "Ni", "Ni", "Ni", "Si", "Si", "Si", "Si", "Si", "Si", "Si", "Si", "Si", "Si", "Si", "Si", "Ni", "Ni", "Ni", "Ni", "Ni", "Ni", "Ni", "Ni", "Ni", "Ni", "Ni", "Ni", "Si", "Si", "Si", "Si", "Si", "Si", "Si", "Si", "Si", "Si", "Si", "Si", "Ni", "Ni", "Ni", "Ni", "Ni", "Ni", "Ni", "Ni", "Ni", "Ni", "Ni", "Ni", "Si", "Si", "Si", "Si", "Si", "Si", "Zn", "Zn", "Zn", "Zn", "Zn", "Zn", "Zn", "Zn", "Cu", "Cu", "Cu", "Cu", "Cu", "Cu", "Cu", "Cu", "Zn", "Zn", "Zn", "Zn", "Zn", "Zn", "Zn", "Zn", "Cu", "Cu", "Cu", "Cu", "Cu", "Cu", "Cu", "Cu", "Zn", "Zn", "Zn", "Zn", "Zn", "Zn", "Zn", "Zn", "Cu", "Cu", "Cu", "Cu", "Cu", "Cu", "Cu", "Cu", "Zn", "Zn", "Zn", "Zn", "Zn", "Zn", "Zn", "Zn", "Cu", "Cu", "Cu", "Cu", "Cu", "Cu", "Cu", "Cu"], "positions_angstrom": [[3.425, 2.811, 5.5], [3.425, 9.286, 5.5], [3.425, 15.76, 5.5], [4.239, 6.049, 5.501], [4.239, 12.524, 5.501], [4.239, 18.999, 5.501], [0.003, 1.52, 6.281], [0.003, 7.994, 6.281], [0.003, 14.469, 6.281], [2.553, 4.756, 6.278], [2.553, 11.231, 6.278], [2.553, 17.706, 6.278], [5.042, 4.122, 6.485], [5.042, 10.596, 6.485], [5.042, 17.071, 6.485], [2.62, 0.884, 6.486], [2.62, 7.359, 6.486], [2.62, 13.834, 6.486], [0.93, 6.051, 7.211], [0.93, 12.526, 7.211], [0.93, 19.001, 7.211], [1.627, 2.815, 7.211], [1.627, 9.289, 7.211], [1.627, 15.764, 7.211], [3.5, 4.282, 8.248], [3.5, 10.757, 8.248], [3.5, 17.232, 8.248], [4.16, 1.044, 8.248], [4.16, 7.519, 8.248], [4.16, 13.994, 8.248], [0.041, 2.973, 8.989], [0.041, 9.448, 8.989], [0.041, 15.923, 8.989], [2.513, 6.211, 8.989], [2.513, 12.686, 8.989], [2.513, 19.161, 8.989], [5.083, 5.66, 9.338], [5.084, 12.115, 9.314], [5.067, 18.601, 9.34], [2.583, 2.412, 9.31], [2.591, 8.89, 9.326], [2.579, 15.373, 9.33], [0.94, 1.097, 10.108], [0.964, 7.583, 10.127], [0.914, 14.045, 10.104], [1.63, 4.331, 10.114], [1.62, 10.802, 10.135], [1.58, 17.283, 10.148], [4.175, 2.664, 11.07], [4.162, 9.163, 11.094], [4.189, 15.656, 11.093], [3.489, 5.932, 11.084], [3.492, 12.365, 11.068], [3.481, 18.844, 11.108], [0.054, 4.612, 11.842], [0.066, 11.108, 11.862], [0.009, 17.564, 12.057], [2.498, 1.38, 11.841], [2.525, 7.864, 11.996], [2.515, 14.326, 11.775], [2.611, 3.963, 12.175], [2.598, 10.48, 12.191], [2.565, 16.92, 12.149], [5.057, 0.755, 12.131], [5.088, 7.221, 12.129], [5.055, 13.686, 12.178], [0.857, 2.715, 12.832], [0.809, 9.211, 12.849], [0.883, 15.598, 12.831], [1.707, 5.918, 12.787], [1.732, 12.483, 12.844], [1.701, 18.917, 12.862], [4.046, 4.547, 14.22], [7.977, 2.18, 14.412], [7.484, 9.508, 14.698], [8.823, 7.205, 14.339], [4.973, 11.839, 14.417], [3.97, 16.822, 14.374], [8.554, 14.19, 14.222], [9.962, 19.235, 14.556], [6.546, 4.455, 14.57], [5.338, 2.218, 14.952], [9.96, 9.407, 14.917], [6.256, 7.239, 14.592], [7.657, 11.926, 14.897], [6.561, 16.957, 14.625], [5.961, 14.184, 14.705], [7.447, 19.25, 15.004], [7.569, 5.808, 16.526], [9.387, 3.504, 16.691], [8.831, 10.712, 16.709], [5.781, 8.228, 16.797], [6.854, 13.16, 16.781], [8.293, 17.858, 16.722], [10.227, 15.607, 16.609], [6.359, 20.426, 16.79], [6.855, 3.4, 16.742], [8.931, 20.423, 16.622], [8.338, 8.192, 16.643], [10.114, 5.852, 16.378], [6.256, 10.716, 16.666], [7.699, 15.449, 16.366], [9.402, 13.194, 16.54], [5.714, 18.03, 16.691], [6.013, 4.641, 18.671], [7.928, 2.213, 18.671], [7.29, 9.498, 18.671], [9.204, 7.07, 18.671], [5.375, 11.926, 18.671], [6.651, 16.782, 18.671], [8.566, 14.354, 18.671], [9.843, 19.21, 18.671], [8.566, 4.641, 18.671], [5.375, 2.213, 18.671], [9.843, 9.498, 18.671], [6.651, 7.069, 18.671], [7.928, 11.926, 18.671], [9.204, 16.782, 18.671], [6.013, 14.354, 18.671], [7.29, 19.21, 18.671], [7.609, 5.855, 20.726], [9.524, 3.427, 20.726], [8.885, 10.712, 20.726], [5.694, 8.284, 20.726], [6.97, 13.14, 20.726], [8.247, 17.996, 20.726], [10.162, 15.568, 20.726], [6.332, 20.424, 20.726], [6.97, 3.427, 20.726], [8.885, 20.424, 20.726], [8.247, 8.284, 20.726], [10.162, 5.855, 20.726], [6.332, 10.712, 20.726], [7.609, 15.568, 20.726], [9.524, 13.14, 20.726], [5.694, 17.996, 20.726]]}, "structure_relaxed_by_DFT": {"cell_angstrom": [[5.106, 0.0, 0.0], [0.0, 19.424, 0.0], [0.0, 0.0, 26.226]], "elements": ["Si", "Si", "Si", "Si", "Si", "Si", "Ni", "Ni", "Ni", "Ni", "Ni", "Ni", "Ni", "Ni", "Ni", "Ni", "Ni", "Ni", "Si", "Si", "Si", "Si", "Si", "Si", "Si", "Si", "Si", "Si", "Si", "Si", "Ni", "Ni", "Ni", "Ni", "Ni", "Ni", "Ni", "Ni", "Ni", "Ni", "Ni", "Ni", "Si", "Si", "Si", "Si", "Si", "Si", "Si", "Si", "Si", "Si", "Si", "Si", "Ni", "Ni", "Ni", "Ni", "Ni", "Ni", "Ni", "Ni", "Ni", "Ni", "Ni", "Ni", "Si", "Si", "Si", "Si", "Si", "Si", "Zn", "Zn", "Zn", "Zn", "Zn", "Zn", "Zn", "Zn", "Cu", "Cu", "Cu", "Cu", "Cu", "Cu", "Cu", "Cu", "Zn", "Zn", "Zn", "Zn", "Zn", "Zn", "Zn", "Zn", "Cu", "Cu", "Cu", "Cu", "Cu", "Cu", "Cu", "Cu", "Zn", "Zn", "Zn", "Zn", "Zn", "Zn", "Zn", "Zn", "Cu", "Cu", "Cu", "Cu", "Cu", "Cu", "Cu", "Cu", "Zn", "Zn", "Zn", "Zn", "Zn", "Zn", "Zn", "Zn", "Cu", "Cu", "Cu", "Cu", "Cu", "Cu", "Cu", "Cu"], "positions_angstrom": [[3.425, 2.811, 5.5], [3.425, 9.286, 5.5], [3.425, 15.76, 5.5], [4.239, 6.049, 5.501], [4.239, 12.524, 5.501], [4.239, 18.999, 5.501], [0.003, 1.52, 6.281], [0.003, 7.994, 6.281], [0.003, 14.469, 6.281], [2.553, 4.756, 6.278], [2.553, 11.231, 6.278], [2.553, 17.706, 6.278], [5.042, 4.122, 6.485], [5.042, 10.596, 6.485], [5.042, 17.071, 6.485], [2.62, 0.884, 6.486], [2.62, 7.359, 6.486], [2.62, 13.834, 6.486], [0.93, 6.051, 7.211], [0.93, 12.526, 7.211], [0.93, 19.001, 7.211], [1.627, 2.815, 7.211], [1.627, 9.289, 7.211], [1.627, 15.764, 7.211], [3.5, 4.282, 8.248], [3.5, 10.757, 8.248], [3.5, 17.232, 8.248], [4.16, 1.044, 8.248], [4.16, 7.519, 8.248], [4.16, 13.994, 8.248], [0.041, 2.973, 8.989], [0.041, 9.448, 8.989], [0.041, 15.923, 8.989], [2.513, 6.211, 8.989], [2.513, 12.686, 8.989], [2.513, 19.161, 8.989], [5.079, 5.649, 9.335], [5.077, 12.107, 9.296], [5.063, 18.591, 9.324], [2.59, 2.404, 9.294], [2.593, 8.88, 9.317], [2.582, 15.367, 9.33], [0.951, 1.088, 10.088], [0.964, 7.579, 10.113], [0.918, 14.035, 10.095], [1.626, 4.319, 10.108], [1.613, 10.797, 10.117], [1.577, 17.284, 10.131], [4.177, 2.646, 11.076], [4.167, 9.147, 11.092], [4.191, 15.631, 11.102], [3.488, 5.906, 11.09], [3.493, 12.351, 11.07], [3.475, 18.829, 11.1], [0.055, 4.587, 11.85], [0.062, 11.092, 11.859], [0.012, 17.547, 12.032], [2.503, 1.362, 11.841], [2.52, 7.848, 11.973], [2.511, 14.305, 11.781], [2.612, 3.947, 12.16], [2.589, 10.455, 12.144], [2.571, 16.907, 12.123], [5.065, 0.723, 12.075], [5.076, 7.206, 12.104], [5.055, 13.674, 12.155], [0.864, 2.672, 12.816], [0.809, 9.194, 12.842], [0.884, 15.594, 12.83], [1.704, 5.91, 12.774], [1.725, 12.447, 12.828], [1.698, 18.9, 12.848], [3.997, 4.545, 14.221], [7.921, 2.207, 14.474], [7.476, 9.513, 14.684], [8.8, 7.204, 14.304], [5.013, 11.813, 14.443], [3.977, 16.855, 14.352], [8.621, 14.189, 14.191], [9.969, 19.268, 14.5], [6.495, 4.479, 14.545], [5.305, 2.244, 14.927], [9.96, 9.39, 14.888], [6.225, 7.229, 14.555], [7.675, 11.946, 14.872], [6.58, 16.924, 14.614], [6.027, 14.149, 14.66], [7.461, 19.235, 14.962], [7.56, 5.83, 16.489], [9.37, 3.504, 16.664], [8.833, 10.716, 16.67], [5.809, 8.232, 16.763], [6.867, 13.166, 16.759], [8.266, 17.855, 16.7], [10.267, 15.611, 16.548], [6.365, 20.433, 16.74], [6.844, 3.417, 16.701], [8.934, 20.405, 16.585], [8.374, 8.203, 16.604], [10.1, 5.86, 16.333], [6.254, 10.734, 16.617], [7.751, 15.431, 16.312], [9.411, 13.208, 16.508], [5.691, 18.042, 16.637], [6.008, 4.641, 18.621], [7.923, 2.213, 18.621], [7.285, 9.498, 18.621], [9.2, 7.07, 18.621], [5.37, 11.926, 18.621], [6.646, 16.782, 18.621], [8.561, 14.354, 18.621], [9.838, 19.21, 18.621], [8.561, 4.641, 18.621], [5.37, 2.213, 18.621], [9.838, 9.498, 18.621], [6.646, 7.069, 18.621], [7.923, 11.926, 18.621], [9.2, 16.782, 18.621], [6.008, 14.354, 18.621], [7.285, 19.21, 18.621], [7.604, 5.855, 20.676], [9.519, 3.427, 20.676], [8.88, 10.712, 20.676], [5.689, 8.284, 20.676], [6.965, 13.14, 20.676], [8.242, 17.996, 20.676], [10.157, 15.568, 20.676], [6.327, 20.424, 20.676], [6.966, 3.427, 20.676], [8.88, 20.424, 20.676], [8.242, 8.284, 20.676], [10.157, 5.855, 20.676], [6.327, 10.712, 20.676], [7.604, 15.568, 20.676], [9.519, 13.14, 20.676], [5.689, 17.996, 20.676]]}, "notes_on_the_results": {"warnings": ["The first layer's atoms have moved sideways against one another by 1.0 Å in rms, so that layer has turned or rearranged under the rest of the film, and the results are for that structure. In PET-MAD this placing takes 2.36 J/m² to part, against a median of 2.32 for all 16.", "Relaxed from where they part, the two sides would give 2.76 J/m². The work to part is less, since a side lies lower when it's relaxed as it was first made."]}, "run_times": ["search of a film's placings with PET-MAD (136 atoms): 159 s on 16 vCPUs (Intel Xeon).", "r²SCAN+rVV10 relaxation of a slab, 5 runs (64 to 136 atoms): 41 to 364 s each on 16 vCPUs (AMD EPYC, Intel Xeon)."]}